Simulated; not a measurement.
{"step": "Al(dmap)* → Al* + dmap*", "abbreviations": {"dmap": "1-dimethylamino-2-propoxide, C5H12NO"}, "face": "NiAl(110)", "about": "Part of a network of reactions for the thermal atomic layer deposition of NiAl on itself. The slab was cut from the crystal at rev-vdW-DF2's lattice (a = 2.881 Å), and is 6.2 Å thick, with its lowest 50% of atoms held and Al and Ni outermost. In rev-vdW-DF2 it had the lowest surface energy of 8 endings of 5 low-index faces that aren't polar, each in its smallest cell, at chemical potentials midway between those of the film's equilibria with its two neighbouring solids. In rev-vdW-DF2's tests of this slab with Cl, CO and an adatom, a finer k-mesh than the energies' moved an energy of adsorption by up to 0.02 eV (1.2%), a wider cell (where the site was the same) by 0.01 eV (1.1%), and more held layers by 0.04 eV (2.9%), where the percentages are of those energies' mean size.", "method": "Plane-wave PAW DFT in our DFT code. rev-vdW-DF2 made the structures and vibrations, from starts that learned potentials proposed, and r²SCAN+rVV10, optB88-vdW and RPBE are single points on those structures. optB88-vdW is close kin to rev-vdW-DF2, so their agreement shows little, and RPBE has no dispersion, so it binds large fragments too weakly. A star marks what is adsorbed. Each fragment is alone in its cell on a clean face, where a film that grows is crowded and rough. Energies are electronic, with no zero-point energy unless they say so. The slab is Al32Ni32, with its lowest 32 atoms held, in a cell of 0.94 nm² by 25 Å, with a dipole correction. Its k-mesh is 2×2 shifted for structures and 3×3 for energies, which are extrapolated from a Gaussian smearing of 0.2 eV. Each energy had a search for lower electronic states. rev-vdW-DF2's also tested for a magnet, and the other methods have spin only where it found one. Wavenumbers are with the slab held still, so by the reduced mass the stretch of a bond to one of its atoms is too low, by up to about half where that atom is much the lighter. Reactants and products are each at their lowest found, and apart, from runs that aren't among those timed here. Atoms count as bonded within 1.22 times the sum of their covalent radii plus 0.1 Å, and hollows of different stacking aren't told apart.", "search": "The learned potential PET-MAD began 32 scans, and refined the lowest, which it also tried at 24 other places. Another learned potential climbed from 32 copies of the lowest tops. DFT tried 2 of the lowest paths, and a lower one may exist. Moves between sites and conformers are taken to be faster than the step. One calculator jumped between all these structures, which is the likely cause of any warning on its trajectory's energy.", "known_errors": ["Against 15 barriers of small molecules on Ru, Rh, Ir and NiAl, derived from measurements (three are those of functionals that match molecular beams, one of them RPBE), the mean absolute error was 0.41 eV (46% of the mean size) in rev-vdW-DF2, 0.50 (55%) in r²SCAN+rVV10, 0.35 (39%) in optB88-vdW and 0.16 (18%) in RPBE. On average rev-vdW-DF2 put the 7 from the gas 0.56 eV (77%) too low, the 5 splittings on the surface 0.29 eV (31%) too low and the 3 recombinations 0.28 eV (22%) too high. In rev-vdW-DF2, 29 differences between them of over 0.2 eV (0.87 on average) were 58% off, and 86% had the right sign. So rev-vdW-DF2 missed our pass mark (0.2 eV and 25%, with differences under 50% off and 85% right in sign). RPBE met it. Trends between faces are barely tested. No measured case had a halogen, a precursor or a large ligand, or was on Mo or a silicide.", "In all 26 whole reactions that were checked against tabulated enthalpies (of metal halides, carbonyls and RuO₄), all four methods put the way from the gaseous precursor to the film too far uphill, by a mean 1.6 to 1.9 eV a molecule (47% to 57% of the mean size). Their spread doesn't show this error, and how it's shared among the steps is unknown.", "A random 162 steps were searched again on PET-MAD alone, about three times as hard and from another seed. In rev-vdW-DF2 its top was over 0.1 eV lower (about 14% of a typical barrier) in 24, and that much higher in 11. Only 10 of the lower ones were converged saddles that lead to the products, and those were at most 0.5 eV lower.", "As a test of the program alone, VASP made r²SCAN+rVV10 single points on the same structures for 1099 steps of smaller fragments without spin. Its barriers differed from our DFT code's by a mean 0.004 eV (0.6% of their mean size), and by at most 0.03."], "outcome": "The top is a saddle that was converged on DFT's forces, with a negative curvature along its mode. DFT relaxations from its two sides gave the structures before and after it. Those could stop at 0.05 eV/Å, so either may be a shelf and no true minimum. It's the highest point of a path of several stages, not all of which DFT followed.", "top_above_the_reactants_eV": {"rev-vdW-DF2": 1.75, "r²SCAN+rVV10": 2.07, "optB88-vdW": 1.71, "RPBE": 2.43, "range": "0.72 eV, 36% of their mean size (0.36 eV without RPBE)"}, "reaction_energy_eV": {"rev-vdW-DF2": 1.22, "r²SCAN+rVV10": 1.42, "optB88-vdW": 1.16, "RPBE": 1.87, "range": "0.71 eV, 50% of their mean size (0.26 eV without RPBE)", "signs": "agree"}, "rates": {"about": "By transition-state theory, at kT/h over the highest in free energy of the top and the two sides, with no tunnelling, diffusion or count of equivalent paths. Where two fragments meet, a constant is per site, and is to be multiplied by both coverages. The adsorbate's atoms vibrate harmonically on a rigid slab, with imaginary modes and those under 50 cm⁻¹ raised to that, which understates the entropy of what is loosely bound.", "°C": [200, 300, 400], "forward": {"rev-vdW-DF2_zero_point_change_to_the_top_eV": -0.06, "rev-vdW-DF2_prefactor_over_the_top_at_300_°C_per_s": "1.7e+12", "log10_rate_constant_per_s": {"rev-vdW-DF2": [-5.7, -2.6, -0.3], "r²SCAN+rVV10": [-9.2, -5.4, -2.8], "optB88-vdW": [-5.3, -2.2, -0.1], "RPBE": [-13.0, -8.6, -5.4], "range": [7.7, 6.4, 5.3], "range_without_RPBE": [3.9, 3.2, 2.7]}}, "backward": {"rev-vdW-DF2_zero_point_change_to_the_top_eV": -0.04, "rev-vdW-DF2_prefactor_over_the_top_at_300_°C_per_s": "4.4e+12", "log10_rate_constant_per_s": {"rev-vdW-DF2": [7.4, 8.3, 9.0], "r²SCAN+rVV10": [6.2, 7.3, 8.1], "optB88-vdW": [7.2, 8.2, 8.9], "RPBE": [7.1, 8.0, 8.8], "range": [1.2, 1.0, 0.9], "range_without_RPBE": [1.2, 1.0, 0.9]}}}, "in_rev-vdW-DF2": {"apart": {"Al(dmap)*": "Al to 2 Al and 2 Ni", "Al*": "Al to 2 Al and 2 Ni", "dmap*": "O to 2 Al and 1 Ni; N to 1 Al"}, "along_the_path": {"before": {"eV_against_the_top_on_the_structures_mesh": -1.11, "parting_Al1–O8_Å": 1.72, "bonded": "Al to 2 Al and 2 Ni; N to 1 Al"}, "top": {"eV_against_the_top_on_the_structures_mesh": 0.0, "parting_Al1–O8_Å": 2.39, "bonded": "Al to 2 Al and 2 Ni; O to 1 Al; N to 1 Al"}, "after": {"eV_against_the_top_on_the_structures_mesh": -0.37, "parting_Al1–O8_Å": 5.21, "bonded": "Al to 2 Al and 2 Ni; O to 1 Al and 1 Ni; N to 1 Al"}}, "at_the_top": {"bonds_to_the_slab_Å": {"Al1–Ni(s)": [2.39, 2.5], "Al1–Al(s)": [2.74, 3.05], "O8–Al(s)": [1.93], "N12–Al(s)": [2.33]}, "own_bonds_Å": {"C2–C6": 1.52, "Al1–O8": 2.39, "C6–O8": 1.46, "C6–C9": 1.53, "C9–N12": 1.49, "N12–C13": 1.48, "N12–C17": 1.48}, "bader_charge_e": -0.27, "bader_charges_e": {"Al1": 0.69, "C2": 0.02, "C6": 0.44, "O8": -1.3, "C9": 0.28, "N12": -1.06, "C13": 0.27, "C17": 0.28}, "work_function_eV": {"clean": 4.89, "with_it": 3.46}, "d_band_centre_of_the_bonded_atoms_when_clean_eV": -1.53, "largest_move_of_a_slab_atom_Å": 0.26, "wavenumbers_cm-1": "48i 53 69 80 110 123 146 157 200 216 232 248 265 283 330 333 417 446 451 518 538 807 820 889 904 982 999 1028 1073 1077 1109 1141 1163 1215 1258 1280 1311 1351 1360 1381 1404 1416 1423 1427 1431 1439 1440 1449 2759 2839 2892 2897 2907 2930 2976 2989 3000 3007 3009 3023", "structure_Å": "Al1 0.00 0.00 1.87; C2 -3.08 -2.04 3.67; H3 -3.30 -2.86 4.38; H4 -4.02 -1.75 3.18; H5 -2.71 -1.17 4.24; C6 -2.06 -2.49 2.64; H7 -2.45 -3.38 2.10; O8 -1.91 -1.42 1.66; C9 -0.72 -2.84 3.28; H10 -0.11 -1.92 3.34; H11 -0.88 -3.16 4.32; N12 0.08 -3.88 2.59; C13 -0.45 -5.21 2.98; H14 -0.37 -5.34 4.07; H15 -1.50 -5.30 2.67; H16 0.13 -6.00 2.47; C17 1.48 -3.79 3.09; H18 1.91 -2.82 2.80; H19 2.08 -4.59 2.63; H20 1.50 -3.89 4.19; Al(s) -1.54 1.06 -0.15; Al(s) 1.92 -1.45 -0.01; Ni(s) 1.00 0.94 -0.08; Ni(s) -0.53 -1.43 -0.12; Al(s) -3.11 -1.40 0.14; Al(s) 0.18 -3.80 0.26"}}, "run_times": ["a search for a fragment's poses with the learned potential PET-MAD (84 atoms): 1,040 s on 16 vCPUs (AMD EPYC).", "a search for a step's saddles with the learned potential PET-MAD (84 atoms): 2,423 s on 16 vCPUs (AMD EPYC).", "rev-vdW-DF2 search for a saddle and its ends in our DFT code, with the learned potential PET-MAD choosing the steps, 2 runs (84 atoms): 178 to 695 s each on 16 vCPUs (AMD EPYC).", "rev-vdW-DF2 relaxation of a slab in our DFT code (64 atoms): 23 s on 16 vCPUs (AMD EPYC).", "rev-vdW-DF2 single point on a slab in our DFT code, with a search for lower electronic states, 3 runs (64 to 84 atoms): 12 to 237 s each on 16 vCPUs (AMD EPYC).", "r²SCAN+rVV10 single point on a slab in our DFT code, with a search for lower electronic states, 2 runs (64 to 84 atoms): 68 to 143 s each on 16 vCPUs (AMD EPYC).", "optB88-vdW single point on a slab in our DFT code, with a search for lower electronic states, 2 runs (64 to 84 atoms): 25 to 64 s each on 16 vCPUs (AMD EPYC).", "RPBE single point on a slab in our DFT code, with a search for lower electronic states, 2 runs (64 to 84 atoms): 17 to 40 s each on 16 vCPUs (AMD EPYC).", "searches for saddles and their ends with a learned potential, and not DFT (84 atoms): 23 s on one shared H100.", "rev-vdW-DF2 force constants of an adsorbate by finite differences in our DFT code, 4 runs (84 atoms): 437 to 492 s each on 16 vCPUs (AMD EPYC)."]}